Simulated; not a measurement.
{"formula": "Pd8Bi2Se", "space_group": "C2/m", "property": "optical response and colour of a metal", "method": {"name": "r²SCAN", "program": "dft", "known_error": "In our tests on 21 metals, its reflectance near 633 nm missed the measured one by 4 percentage points in the median, but by 19 to 28 in copper, TiN and AuAl₂, and in an earlier test by 38 in VN."}, "notes": ["The spectrum is that of independent particles, without local fields or spin–orbit coupling. The free electrons' damping isn't calculated, but taken as 0.1 eV. The transitions between bands are smeared by 0.1 eV, and their lifetimes, which would smooth peaks and dips, are left out.", "A reflectance is a flat surface's at normal incidence, and the colour is that of its mirror reflection in daylight. They and ε are means over polarisations. The film is free-standing and has that mean ε, and the sunlight is AM1.5G. The sphere is far smaller than the wavelength, and a value for a range is a mean over photon energy.", "The lowest plasmon is taken as the first energy at which ε₁ rises through zero with an ε₂ under 2, or under 5 if that zero is sharp."], "values": {"unscreened_plasma_energy_of_free_electrons_eV": 3.81, "least_unscreened_plasma_energy_over_polarisations_eV": 2.83, "polarisation_of_plasmon_and_onset": "in the direction in which the crystal conducts best", "lowest_plasmon_eV": null, "interband_onset_eV": null, "reflectance_percent": {"450 nm": 52, "550 nm": 57, "633 nm": 57, "650 nm": 57}, "permittivity_at_633_nm": {"ε1": -2.1, "ε2": 21}, "interband_ε2": {"0.5 eV": 70, "0.75 eV": 50, "1 eV": 37, "1.25 eV": 30, "1.5 eV": 26, "2 eV": 21, "3 eV": 13, "5 eV": 6.3}, "plasmonic_quality_−ε1/ε2_at_633_nm": 0.1, "colour_CIELAB": {"L*": 80, "a*": -1, "b*": 4, "C*": 4}, "sunlight_absorbed_by_an_opaque_piece_percent": 40, "daylight_through_a_10_nm_film_percent": 23, "width_of_hyperbolic_range_eV": 0.0, "absorption_of_a_small_sphere_in_water_um2_per_um3": {"400 to 700 nm": 16, "700 to 1350 nm": 5.0}, "mean_interband_ε2_from_800_to_2500_nm": 40}, "structure": {"cell": {"a": 14.985, "b": 4.501, "c": 5.746, "beta": 101.18}, "sites": [["Pd", "4i", 0.0852, 0, 0.4202], ["Pd", "4i", 0.1546, 0, 0.9114], ["Pd", "4i", 0.333, 0, 0.7966], ["Pd", "4i", 0.4777, 0, 0.2403], ["Bi", "4i", 0.3, 0, 0.3179], ["Se", "2a", 0, 0, 0]], "relaxed_in": "r²SCAN", "starting_structure": "a calculated one from the Alexandria database"}, "ground_state": {"method": "r²SCAN", "program": "dft", "energy_above_hull_meV_per_atom": 58, "magnetic_order": "none"}, "notes_on_the_results": {"notes": ["The free electrons' plasma energy is 3.81 eV (4.3 at 25° from c, 4.1 along b and 2.8 at 14° from a). The plasmon is given for light polarised in the direction in which the crystal conducts best. That polarisation's ε₁ first rises through zero at 10.63 eV, but with an ε₂ of 2.1 that is too damped to count as a plasmon. With such a loss a zero counts only if its width is under a fifth of its energy, and this one's width is 4.53 eV. That polarisation has no plasmon up to 24 eV.", "For light polarised in the direction in which the crystal conducts best, the ε₂ of the transitions between bands is already over 1 at 0.3 eV, the lowest energy that is looked at, so no onset is given.", "At 633 nm, depending on the polarisation, the reflectance runs from 55 to 58%, a contrast of 3 points.", "The absorption of a small sphere of it in water has no strong, clear peak between 0.5 and 5 eV, but rises to 74 μm² per μm³ by 5 eV. The sphere's plasmon needs ε₁ near −3.5 and a small ε₂.", "From 0.44 eV to 1.09 eV, ε₁ is negative for one polarisation and positive for another, and that is the widest of several such stretches. But to count as hyperbolic it has to be larger in size than ε₂ in both, and no such range is 0.05 eV wide. Within that stretch it comes nearest at 0.60 eV, where ε is −56 + 71i at 28° from c and 7.0 + 67i at 17° from a."]}, "run_times": {"this_property": ["r²SCAN single point with independent-particle optics (11 atoms, 360 k-points, 194 bands, k·p interpolation between the k-points): 3.0 min on 16 vCPUs (Intel Xeon)."]}}